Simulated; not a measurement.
{"formula": "CaY2Te3", "space_group": "P-3m1", "property": "orbital make-up of the electronic states", "method": {"name": "r²SCAN+rVV10, with Löwdin's projections of the states", "program": "our DFT code", "known_error": "In our tests on 61 crystals, our DFT code and VASP agreed within 0.05 eV on a centre and 1 point on a share nine times in ten, but another choice of orbitals often changes a share by 10 to 60% of itself, and typically moves a centre by 0.1 eV, or by 0.3 for an early metal's d and 0.7 for a metal's p."}, "notes": ["Our DFT code projects the states on free atoms' orbitals, made orthogonal by Löwdin's method, and our own script averages over energy, so counts and shares are approximate.", "A shell's centre is the mean energy of the middle 80% of its filled states, over all its element's atoms, and its marks are the means around their 10% and 90% points. Its count includes its share of the bonds, so a formally empty shell has one too.", "Energies are from the Fermi level, and states are counted down to −17 eV. A shell may have gaps between its marks, so its centre is a mean and needn't be a level. Weight in a distant band can pull a mark far out, and the centre too.", "Densities of states are of both spins, and are converged to about 5%, except beside narrow peaks and in dips. Those at the Fermi level are averaged over about 0.1 eV, so beside a steep edge they take in its tail.", "The rest of the states lies in shells that aren't named, such as most elements' outer s, or in no orbital, as between the atoms. Most metals' empty p shells aren't projected on, so their neighbours' counts and shares take in part of that weight.", "The empty d shell of Ca is projected on for the shares, and not for the counts.", "The d shells of Ca and Y are wide enough to take in part of the neighbours' states, so their weight in the filled states and at the Fermi level can be too high.", "These states are calculated without spin–orbit coupling, which would split Te 5p."], "values": {"filled_shells": {"Y 4d": {"electrons_per_atom": 2.3, "centre_eV": null, "lower_mark_eV": null, "upper_mark_eV": -0.3}, "Te 5s": {"electrons_per_atom": 1.7, "centre_eV": -12.78, "lower_mark_eV": -13.3, "upper_mark_eV": -12.4}, "Te 5p": {"electrons_per_atom": 4.8, "centre_eV": -4.42, "lower_mark_eV": -5.7, "upper_mark_eV": -3.4}}, "states_at_the_fermi_level_per_eV_per_atom": 0.39, "mean_states_per_eV_per_atom_in_ranges_from_the_fermi_level": {"−1.5 to 0 eV": 0.22, "−0.3 to 0 eV": 0.29, "0 to 0.3 eV": 0.46, "0 to 1.5 eV": 0.78}, "shares_at_the_fermi_level_percent": {"Y 4d": 78, "Ca 3d": 8, "Te 5p": 6, "the rest": 7}, "states_at_the_fermi_level_per_eV_per_atom_of_its_element": {"Ca 3d": 0.19, "Y 4d": 0.91, "Te 5s": 0.003, "Te 5p": 0.046}}, "structure": {"cell": {"a": 4.392, "c": 10.695}, "sites": [["Ca", "1a", 0, 0, 0], ["Y", "2d", "1/3", "2/3", 0.3454], ["Te", "1b", 0, 0, 0.5], ["Te", "2d", "1/3", "2/3", 0.8274]], "relaxed_in": "r²SCAN+rVV10", "starting_structure": "a calculated one from the Open Quantum Materials Database"}, "ground_state": {"method": "r²SCAN+rVV10", "program": "our DFT code", "energy_above_hull_meV_per_atom": 19, "magnetic_order": "none"}, "notes_on_the_results": {"notes": ["Part of Y 4d lies far down, among the s bands, which pull its lower mark down to −9.3 eV, and can pull its centre too, which comes out at −3.35 eV, so neither is given as a value.", "Within 1.5 eV of the Fermi level the density of states, per eV and atom and averaged over about 0.1 eV, is highest (1.43) at the upper end of that range. Within 1.5 eV of the Fermi level it is lowest (0.027) at the lower end of that range."]}, "run_times": {"this_property": ["Our DFT code, r²SCAN+rVV10 single point with density of states, 2 runs (6 atoms, 324 k-points, 1,734-point k-mesh for the density of states): 13 s each on 16 vCPUs (AMD EPYC).", "Of these, the runs added for the analysis of the shells (methods run: r²SCAN+rVV10) used 3.5 vCPU-minutes.", "Of these, the runs added for the analysis of the Fermi level (methods run: r²SCAN+rVV10) used 3.5 vCPU-minutes.", "A calculation may also rest on runs that weren't added for it."]}}